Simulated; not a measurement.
{"formula": "Ba4TiSb4", "space_group": "P4_2/nmc", "property": "point defect", "of": {"defect": "La on Ba's site"}, "method": {"name": "r²SCAN+rVV10 supercell at one k-point, searched from several starting structures in PBEsol, corrected for its size, and set against HSE06's band edges", "program": "VASP 6.6.1, with our DFT code for the band edges and the permittivity, our DFT code for the search for higher spins, and pydefect 0.10.1 for the correction"}, "notes": ["Charges from +1 to −1 were calculated, in a supercell of 54 atoms whose images lie 10.0 Å apart. There, at one mean-value k-point, away from Γ, VASP relaxed ten defect structures with PBEsol, and then, with r²SCAN+rVV10, the best at each charge that the defect held. A relaxation stops, often at its first step in the second functional, once it is predicted to gain under 4 meV more in the first or 8 meV in the second, and that gain is counted. One that runs out of steps may have up to 50 meV left. The size correction (after Kumagai and Oba) uses a static permittivity of 16.5 to 17.0 by axis.", "Where La has a partly filled d or f shell, its levels are less sure, since r²SCAN misplaces such a shell.", "Only the nearest neighbours are listed, so longer bonds may be left out.", "The remaining notes are on the crystal's structure and ground state.", "Without spin–orbit coupling, a narrow gap in r²SCAN+rVV10 of a compound of Sb, Te, Hg or Tl can be too wide as well as too narrow.", "With spin–orbit coupling a gap in r²SCAN+rVV10 is usually too narrow, so it needn't be nearer the real one than the gap without."], "values": {"host_band_gap_eV": 1.09, "stable_charges": [1, 0], "transition_levels": [{"charges": "+1/0", "above_valence_band_eV": 0.76, "below_conduction_band_eV": 0.33}], "formation_energy_with_fermi_level_at_valence_band_top_eV": {"+1": 0.04, "0": 0.8, "-1": 1.9}, "formation_energy_with_fermi_level_in_mid_gap_eV": 0.58, "growth_for_these_energies": {"favours_the_defect": "most", "chemical_potentials_from_elements_at_0_K_eV": {"La": -2.54, "Ba": -1.97}, "in_equilibrium_with": ["the phases into which the crystal would decompose, in its place", "solid Ba₅Sb₄ from the Materials Project", "solid Ti₁₀Sb₇ (structure by analogy)", "solid TiSb from the Materials Project", "solid LaSb from the Materials Project"]}, "unpaired_electrons": {"+1": 0, "0": 1}, "capture_of_a_carrier": {"charge_before": 0, "captures": "hole", "zero_phonon_line_eV": 0.76, "relaxation_energy_eV": 0.19, "mean_phonon_energy_meV": 19, "huang_rhys_factor": null, "classical_barrier_to_nonradiative_capture_eV": null, "emission_peak_if_radiative_eV": 0.57, "emission_width_at_300_K_eV": 0.24}}, "structure": {"origin_choice": 2, "cell": {"a": 9.975, "c": 7.267}, "sites": [["Ba", "8g", 0.25, 0.0228, 0.5653], ["Ti", "2a", 0.75, 0.25, 0.75], ["Sb", "8g", 0.25, 0.5249, 0.0484]], "relaxed_in": "r²SCAN+rVV10", "starting_structure": "a calculated one from the Alexandria database"}, "ground_state": {"method": "r²SCAN+rVV10", "program": "our DFT code", "energy_above_hull_meV_per_atom": 17, "magnetic_order": "none"}, "notes_on_the_results": {"notes": ["Aligned by the mean electrostatic potential, HSE06's valence-band top lies 0.16 eV below r²SCAN+rVV10's, and its conduction-band bottom 0.13 eV above r²SCAN+rVV10's, whose gap is 0.79 eV with the supercell's settings. These values leave out spin–orbit coupling, which narrows the ground state's gap by 0.15 eV. Unless it is said below, a deep level stays put while those edges move, so its depth changes by that edge's shift.", "No negative state was found to be stable in the gap (though the crossing (0/−1) lies only 0.01 eV inside the conduction band).", "At a charge of +1, it has 6 Sb at 3.30 to 3.57 Å and 1 Ti at 3.46 Å, where Ba had 6 Sb at 3.54 to 3.79 Å and 1 Ti at 3.56 Å. At a charge of 0, with one unpaired electron and 51% of the atoms' spin on one Ti, it has 1 Ti at 3.27 Å and 6 Sb at 3.42 to 3.50 Å, where Ba had 6 Sb at 3.54 to 3.79 Å and 1 Ti at 3.56 Å, and lies 0.3 Å off the site.", "These energies put the crystal 17 meV per atom above its competing phases of other formulas, which is within the functional's error, so it is taken as level with them, which narrows the chemical potentials' range or fixes them.", "Where a closed shell's last filled and first empty orbitals lay close in energy and were at least partly localised, our DFT code relaxed it in r²SCAN+rVV10 both without spin and as a triplet. For the charge of −1, where they lay 0.08 eV apart, the triplet was then relaxed in VASP too, and there it lies 0.11 eV lower than the closed shell, and so takes its place. So the spin at −1 is unsure in r²SCAN+rVV10. No state with opposed spins and no net moment was sought.", "At a charge of 0 the defect can capture a hole from the valence-band top, which frees 0.76 eV. The atoms then move, by 2.8 amu^½ Å in mass-weighted distance, and give 0.19 eV to phonons, so the emission peaks at 0.57 eV. Of that relaxation, 0.04 eV is the correction for the cell's size, mostly for the ions' polarisation beyond it. The motion and its forces are only those within the cell. By the forces that set off that motion, the phonons' mean energy is 19 meV. That makes the band 0.14 eV wide at half its height in the cold, and 0.24 eV at 300 K. The classical barrier to capture and the Huang–Rhys factor are too sensitive to the small forces that were left on the initial structure to be given. Any error in HSE06's gap passes into these energies. Stiff modes rule the phonons' mean energy, so a Huang–Rhys factor made from it would be a lower bound. In our tests in GaN, this method's emission peaks were 0.15 to 0.9 eV too low.", "The remaining notes are on the crystal's structure and ground state.", "Another structure of this formula, one built by analogy with a form of Ba₄TiAs₄, in space group P-43n, lies 17 meV per atom below the crystal."], "on_the_method": {"known_error": "Twenty donors' levels were 0.15 eV from measured ones on average, but the seven deeper than 0.1 eV were 0.4 off and the worst 1.4; formation energies were 0.5 eV off for Schottky and Frenkel pairs, nearly all in halides, and a like calculation of neutral oxygen vacancies was 0.8 eV off."}}, "run_times": {"this_property": ["Our DFT code, r²SCAN single point, 2 runs (18 atoms): 16 s (16 k-points) and 27 s (54 k-points) on 4 vCPUs (AMD EPYC).", "Our DFT code, r²SCAN single point with band energies, 3 runs (18 atoms, 54 k-points): from 12 s (bands at 9 k-points) to 19 s (bands at 38 k-points) on 16 vCPUs (AMD EPYC), summing to 43 s.", "Our DFT code, HSE06 single point with band energies (18 atoms, 36 k-points, bands at 5 k-points): 5.9 min on 32 vCPUs (Intel Xeon).", "Our DFT code, r²SCAN single point with band energies (18 atoms, 36 k-points, bands at 4 k-points): 32 s on 4 vCPUs (Intel Xeon).", "Our DFT code, r²SCAN DFPT Γ-point phonons, permittivity and Born charges with their ground state (18 atoms, 54 k-points, further k-points of its own for the field's response): 1.8 min on 16 vCPUs (AMD EPYC).", "pydefect, finite-size charge corrections, 19 runs: 2 to 4 s each on 4 vCPUs, summing to 49 s.", "Our DFT code, r²SCAN+rVV10 relaxation of a supercell's atoms, to compare its spins, 2 runs (54 atoms, 1 k-point): 2.2 min (3 steps) and 10 min (spin-polarised, 4 steps) on 4 vCPUs (Intel Xeon).", "Its runs, timed or not, include those on the perfect crystal, and any on an element, but not those behind its hull of competing phases."]}}